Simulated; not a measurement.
{"title": "A matched pair for the selective deposition of Mo: MoCl₅, with BuCCH as the inhibitor, on Mo(110) and on SiO₂", "precursor": "MoCl₅ [molybdenum pentachloride]", "inhibitor": "BuCCH [1-hexyne]", "co-reactant": "H₂ [hydrogen]", "series": ["Selective deposition: MoCl₅ [molybdenum pentachloride], after each inhibitor, on two surfaces. The first is bare Mo(110), and the second is amorphous SiO₂ with 4.1 OH per nm²"], "method": "Plane-wave PAW DFT, on periodic slabs. Learned potentials quenched any glass and proposed the poses and paths, and r²SCAN+rVV10 refined the lowest, so it gives the structures, bond lengths and charges. The other functionals' energies are single points on those structures, with hybrids only where the slab has a gap. A lower pose or path may exist, and only a few sorts of first reaction were searched. On a layer those were up to three sorts at what is left of the surface, and one attack on the inhibitor.", "known_errors": "Such calculations failed our test of whether they predict a measured selectivity. A kinetic rule, which we fixed beforehand, turned their energies into a call of growth on one surface, on the other, or with no selectivity. It was right for 22 of 50 published cases (44%), where always saying “no selectivity” is right for 25. Of the 25 selective cases it got 6 and had 3 backwards, and it called 9 of the other 25 selective. Where all the functionals agreed it was right for 19 of 38. On 24 further cases it got 11, as does that same guess. This tests the slabs, the energies and that rule together, and says nothing of any one energy's accuracy. The simpler comparisons of rates that are given here weren't tested themselves, and neither they nor the methods' agreement should be read as a forecast of whether or where a film grows. Each surface is one small, ideal patch, which is taken to stay as it is. A rate is that of the most reactive site that was found, however scarce, so a face with few such sites can seem as reactive as one with many. Steps, grain boundaries, dirt, later reactions, the precursor's decomposition in the gas and the growth of nuclei are left out, so a ratio of first steps' rates isn't a film's selectivity. This method's transition states missed our check against measurements: r²SCAN+rVV10 put 18 of 19, mostly of small molecules on silicon and metals, lower against the gas than experiments do, and was off by 0.38 eV on average (76% of their mean size, or 3.7 decades in a rate at 250 °C), and rev-vdW-DF2 by 0.30 eV (59%). A second check judged r²SCAN+rVV10's mean errors by pass marks that we fixed beforehand. Its measurements are mostly of small molecules, and its desorptions mostly of weakly bound ones, near 200 K. The 55 free-energy barriers to desorption from metals were 22% off, mostly too high, which passes, but is no better than guessing one value for all (rev-vdW-DF2 was 30% off, mostly too low, and misses). Without Au and Ag r²SCAN+rVV10's error is 32%, which would miss. The 31 on bare oxides and graphite were 18% off, which passes (rev-vdW-DF2 was 29% off, and misses). The 20 prefactors of desorption were 1.5 decades off, mostly too high, which only just passes, but is no better than guessing one value for all. The 16 free-energy barriers to a first reaction on metals were 26% off, mostly too low, which misses (rev-vdW-DF2 was 26% off, mostly too low, and misses). The 14 free-energy barriers to a layer's decomposition on metals were 51% off, mostly too high, which misses, and is no better than guessing one value for all (rev-vdW-DF2 was 50% off, and misses). The worst was four times too high, in a perfect layer that left its fragments no free site, and 3 more layers gave no value. The 10 chances that a precursor reacts at a collision were 4.2 decades off, too high in 8, which misses, and is no better than guessing one value for all (rev-vdW-DF2 was 4.0 decades off, too high in 8, and misses). About half of those references are our estimates from the dose that saturates a face, whereas the calculation is for its best site. The 12 chances that H₂ or CH₄ reacts at a collision with a metal were 1.6 decades off, too high in 12, which passes (rev-vdW-DF2 was 1.0 decades off, too high in 10, and passes). The 43 full layers' densities were 27% off, which misses. On metals the outcome was right for 42 of 43 molecules that react on heating, and 18 of 27 that leave whole, which misses. Another 5 of its slowest cases hadn't ended. No rate was checked for a precursor of Mo, Ru or Hf, on a native oxide, or for any precursor on a layer. The SiO₂ slab isn't in its lowest form. The values here count from the slab as it was prepared, unless they say otherwise.", "definitions": "Energies are electronic ones, in eV, with no zero-point term. A binding energy, a top and a reaction energy count from the surface and the molecule apart, and are negative where they lie lower. A reaction's top is its highest saddle, or what stands in for one, and its products may lie higher still. Its barrier is that top above the whole molecule's bound state, as it's given. No barrier was searched between that state and the gas or a path's start, so the desorption barrier is taken as the binding's size. A reaction's values are those of the site where its path was followed, and its product may lie lower at another. A table of the fastest reaction's rates takes each method's own fastest at each temperature. But on a layer each reaction's way in from the gas was followed too, and gives the top where it's the harder step. A layer's loss counts from the intact layer, with any co-reactant apart. It's that of one of the better-held molecules, so a weaker one may go sooner, and the last ones later. A method that has no value for it is given r²SCAN+rVV10's in the fates. Those and the uptakes are a freshly dosed layer's, before any co-reactant. A star marks what is bound to the surface, and ·H a molecule or ligand that has taken up a hydrogen.", "rates": {"about": "Rates are by transition-state theory, from each named method's energies on r²SCAN+rVV10's structures, with a value for each temperature. The spread is the range of the methods' logarithms. rev-vdW-DF2 and optB88-vdW are close kin, so their agreement shows little. Gases are ideal, with their translation, rigid rotation, symmetry number and spin. Calculated vibrations are r²SCAN+rVV10's harmonic ones, of the whole molecule and of the surface's light atoms that it engages. A small imaginary one counts as real, and any under 50 cm⁻¹ is raised to that. Vibrations from the clean face are r²SCAN+rVV10's harmonic ones for the same sort of state without the inhibitor, so they leave out any entropy that crowding takes. Estimated vibrations come from a rule of ours, which turns a gas's rigid motions into soft vibrations and is fitted to calculated ones, so their prefactors are only typical ones. On 919 calculated states, most of them outside that fit, it misses the free energy's thermal part by 12% on average (about 13-fold in a rate at 280 °C), and by far more with bulky ligands, so it's shifted to match a like calculated state where there is one. Every site is taken to cover 0.2 nm², to match the calculated one, to ignore its neighbours and to trap each molecule that strikes it while it's empty. Desorption follows from that by detailed balance. “At once” marks a constant over kT/h, about 10¹³ s⁻¹, where this theory fails and no spread is given. A reaction's rate is how fast an unreacted site is converted for good, if that were its only reaction. A product can fall back until its by-product leaves, or until a further step uses it up, which is assumed to take a second. Only the time that a site spends unreacted is counted, unless a reaction's note says otherwise, so a rate can exceed that step's. A reaction with no barrier, whose product lies below the bound molecule, is taken straight from the gas, with no wait as that molecule, so its rate is an upper limit. A layer's group that leaves as a molecule counts as lost only once it's in the gas. An H atom that splits off an arriving molecule on a metal is assumed not to return. The rate includes the wait for a molecule, so it can't exceed the collisions, and methods that all reach that limit may still differ on the barrier. Tunnelling, other conformers and a weakly bound molecule's free gliding are left out, so the spread isn't the whole error. These are single steps on an ideal face, and not rates of growth.", "celsius": [250, 400, 550], "pressures_Pa": {"precursor": 10, "inhibitor": 100, "co-reactant": 100}}, "surfaces": {"Mo(110)": {"is": "bare Mo(110)", "work_function_eV": {"r²SCAN+rVV10": 4.74}}, "SiO₂": {"is": "amorphous SiO₂ with 4.1 OH per nm²", "note": "This is one patch of 1.5 nm² of one glass, whose sites differ from each other and from other patches'. It has strained small rings, and hollows about 5 Å deep.", "slab's_band_edges_from_the_vacuum_eV": {"r²SCAN+rVV10": {"highest_filled": -8.15, "lowest_empty": -1.93}, "HSE06-D3(BJ)": {"highest_filled": -9.09, "lowest_empty": -1.75}}}}, "precursor_on_the_clean_surfaces": {"Mo(110)": {"doubts": ["Some of these results are doubtful; see the notes after them."], "whole_molecule": {"held_by": "4 bonds between its Mo and the face's Mo and 8 bonds between its Cl and the face's Mo", "shortest_distances_Å": {"its Mo to the face's Mo": 2.58, "its Cl to the face's Mo": 2.41}, "its_most_stretched_bond": "Mo–Cl, by 16%", "bader_charge_of_the_bound_molecule_e": -1.8, "binding_energy_eV": {"r²SCAN+rVV10": -6.78, "rev-vdW-DF2": -6.31, "optB88-vdW": -6.23, "spread": "0.55 eV (8%)"}, "vibrations": "calculated", "desorption": {"log10_prefactor_per_second_at_400_C": 17.4, "log10_rate_constant_per_second": {"r²SCAN+rVV10": [-46.6, -32.3, -23.3], "rev-vdW-DF2": [-42.0, -28.8, -20.4], "optB88-vdW": [-41.3, -28.2, -19.9], "spread": [5.3, 4.1, 3.4]}}}, "fastest_reaction_by_r²SCAN+rVV10_at_400_C": {"equation": "MoCl₅ → MoCl₄* + Cl*", "doubts": ["Some of these results are doubtful; see the notes after them."], "sort": "scission of its Mo–Cl bond", "bader_charge_of_the_gas's_atoms_at_its_end_e": -2.19, "reaction_energy_eV": {"r²SCAN+rVV10": -7.56, "rev-vdW-DF2": -6.98, "optB88-vdW": -6.85, "spread": "0.71 eV (9%)"}, "vibrations": "calculated", "notes_on_the_results": {"doubts": ["No barrier was found on the path to its product, so its rate is an upper limit."]}}, "notes_on_the_results": {"doubts": ["The search for poses also met a reacted state (MoCl₅ → MoCl₃* + Cl* + Cl*) at about -7.7 eV in r²SCAN+rVV10, below the bound molecule and every product on the surface that is given. No path to it is given, so the molecule may be held more firmly than these values and rates suggest."]}}, "SiO₂": {"whole_molecule": {"held_by": "1 bond between its Mo and the face's O and 1 hydrogen bond between its Cl and the face's H", "shortest_distances_Å": {"its Mo to the face's O": 2.28, "its Cl to the face's H": 2.11}, "bader_charge_of_the_bound_molecule_e": -0.04, "binding_energy_eV": {"r²SCAN+rVV10": -1.08, "rev-vdW-DF2": -0.9, "optB88-vdW": -1.18, "HSE06-D3(BJ)": -1.15, "spread": "0.28 eV (26%)"}, "vibrations": "calculated", "desorption": {"log10_prefactor_per_second_at_400_C": 17.6, "log10_rate_constant_per_second": {"r²SCAN+rVV10": [8.3, 10.4, 11.7], "rev-vdW-DF2": [10.0, 11.7, 12.8], "optB88-vdW": [7.4, 9.7, 11.1], "HSE06-D3(BJ)": [7.6, 9.9, 11.3], "spread": [2.6, 2.0, 1.7]}}}, "fastest_reaction_by_r²SCAN+rVV10_at_400_C": {"equation": "O–H* + MoCl₅ → O–MoCl₄* + HCl", "doubts": ["Some of these results are doubtful; see the notes after them."], "sort": "exchange of its Cl with the face's O–H", "lengths_at_its_top_Å": {"O–H, parting": 1.83, "H–Cl, forming": 1.31, "Mo–O, forming": 1.96}, "reaction_energy_with_the_by_product_in_the_gas_eV": {"r²SCAN+rVV10": -0.2, "rev-vdW-DF2": -0.15, "optB88-vdW": -0.4, "HSE06-D3(BJ)": -0.35, "spread": "0.25 eV (125%)"}, "the_same_with_the_product_settled_to_a_lower_form_which_the_rates_do_not_use_eV": {"r²SCAN+rVV10": -0.67, "rev-vdW-DF2": -0.5, "optB88-vdW": -0.65, "HSE06-D3(BJ)": -0.72, "spread": "0.22 eV (33%)"}, "desorption_barrier_of_the_by_product_eV": {"r²SCAN+rVV10": 0.34, "rev-vdW-DF2": 0.31, "optB88-vdW": 0.4, "HSE06-D3(BJ)": 0.37, "spread": "0.09 eV (26%)"}, "vibrations": "calculated", "log10_prefactor_per_second_at_400_C": 13.3, "notes_on_the_results": {"doubts": ["Another proposed path, which might be lower, came to nothing in DFT."]}}, "other_reactions": [{"equation": "MoCl₅ → MoCl₄* + Cl*", "no_result": "DFT followed it, but its top, its product or its rate was unsound, so its values are left out. As calculated it wasn't clearly faster than those that are given, though it might be."}]}}, "inhibitor_on_the_clean_surfaces": {"Mo(110)": {"whole_molecule": {"held_by": "6 bonds between its C and the face's Mo", "shortest_distances_Å": {"its C to the face's Mo": 2.14}, "its_most_stretched_bond": "C–C, by 18%", "bader_charge_of_the_bound_molecule_e": -1.24, "binding_energy_eV": {"r²SCAN+rVV10": -4.65, "rev-vdW-DF2": -4.26, "optB88-vdW": -4.13, "spread": "0.52 eV (11%)"}, "vibrations": "calculated", "desorption": {"log10_prefactor_per_second_at_400_C": 18.9, "log10_rate_constant_per_second": {"r²SCAN+rVV10": [-25.5, -15.6, -9.3], "rev-vdW-DF2": [-21.7, -12.6, -6.9], "optB88-vdW": [-20.5, -11.7, -6.1], "spread": [5.0, 3.9, 3.2]}}}, "fastest_reaction_by_r²SCAN+rVV10_at_400_C": {"equation": "BuCCH → C₆H₉* + H*, by C–H scission", "doubts": ["Some of these results are doubtful; see the notes after them."], "sort": "scission of its C–H bond", "lengths_at_its_top_Å": {"C–H, parting": 1.4}, "bader_charge_of_the_gas's_atoms_at_its_end_e": -1.86, "vibrations": "calculated", "log10_prefactor_per_second_at_400_C": 13.5, "notes_on_the_results": {"doubts": ["By r²SCAN+rVV10 at 400 °C its H could return within a second, so its rate holds only if that H is carried off."]}}}, "SiO₂": {"whole_molecule": {"held_by": "no bond or hydrogen bond, going by distances", "shortest_distances_Å": {"its C to the face's H": 2.22}, "bader_charge_of_the_bound_molecule_e": 0.07, "binding_energy_eV": {"r²SCAN+rVV10": -0.96, "rev-vdW-DF2": -0.89, "optB88-vdW": -1.14, "HSE06-D3(BJ)": -1.02, "ωB97M-V": -0.97, "spread": "0.25 eV (26%)"}, "vibrations": "calculated", "desorption": {"log10_prefactor_per_second_at_400_C": 17.0, "log10_rate_constant_per_second": {"r²SCAN+rVV10": [9.1, 10.9, 12.0], "rev-vdW-DF2": [9.8, 11.4, 12.4], "optB88-vdW": [7.3, 9.5, 10.9], "HSE06-D3(BJ)": [8.5, 10.4, 11.6], "ωB97M-V": [9.0, 10.8, 11.9], "spread": [2.5, 1.9, 1.5]}}}, "fastest_reaction_by_r²SCAN+rVV10_at_400_C": {"equation": "O–H* + BuCCH → O–(BuCCH·H)*", "doubts": ["Some of these results are doubtful; see the notes after them."], "sort": "addition of the face's O–H across its C≡C bond", "lengths_at_its_top_Å": {"O–H, parting": 1.58, "H–C, forming": 1.16, "C–O, forming": 2.35}, "bader_charge_of_the_gas's_atoms_at_its_end_e": 0.61, "vibrations": "calculated", "log10_prefactor_per_second_at_400_C": 11.5, "notes_on_the_results": {"doubts": ["Its reaction energy is that of a lower form of the product, to which no way was calculated."]}}, "other_reactions": [{"equation": "BuCCH → C₆H₉* + H*, by C–H scission, opening one of the face's Si–O bonds", "doubts": ["Some of these results are doubtful; see the notes after them."], "notes_on_the_results": {"doubts": ["At 400 °C its product mostly falls back.", "A stretch of its way has no located saddle, and a higher one may lie there.", "Its reaction energy is that of a lower form of the product, to which no way was calculated."]}}, {"equation": "BuCCH → C₆H₁₀(HO)*, with what it took from the face in brackets", "doubts": ["Some of these results are doubtful; see the notes after them."], "notes_on_the_results": {"doubts": ["Its reaction energy is that of a lower form of the product, to which no way was calculated."]}}]}}, "inhibitor_layers": {"Mo(110)": {"form": "a layer of C₆H₉ from BuCCH, held by C–Mo bonds (BuCCH → C₆H₉* + ½ H₂)", "molecules_in_the_cell": 9, "molecules_per_nm2": 5.9, "height_Å": 7.6, "bonds_to_the_face": {"C–Mo": {"for_each_molecule": 5.7, "mean_Å": 2.21}}, "share_of_the_face_hidden_from_above": 0.99, "widest_opening_from_above_Å": 0.6, "widest_opening_with_one_missing_Å": 0.6, "energy_of_adding_the_first_eV": {"r²SCAN+rVV10": -3.98, "rev-vdW-DF2": -3.68, "optB88-vdW": -3.56, "spread": "0.42 eV (11%)"}, "loss_by_H₂": {"equation": "C₆H₉* + H₂ → BuCCH + H*", "doubts": ["Some of these results are doubtful; see the notes after them."], "note": "Its top isn't given, as no sound one was located.", "reaction_energy_with_the_by_product_in_the_gas_eV": {"r²SCAN+rVV10": 2.37, "rev-vdW-DF2": 2.15, "optB88-vdW": 2.24, "spread": "0.22 eV (9%)"}, "vibrations": "calculated", "log10_rate_per_molecule_per_second": {"r²SCAN+rVV10": [-14.6, -8.2, -4.9], "rev-vdW-DF2": [-11.7, -6.5, -3.6], "optB88-vdW": [-12.2, -7.1, -4.1], "spread": [2.9, 1.7, 1.3]}, "notes_on_the_results": {"doubts": ["One of its bonds parts where no saddle was located, so its saddle is that of another stage.", "This is of H₂'s binding. No bound state of the whole molecule was found.", "The layer is crowded, in that its weakest molecule gains 1.8 eV less than a lone one in r²SCAN+rVV10. Any one molecule's loss can relieve that, so a fast loss may only thin the layer."]}}}, "SiO₂": {"form": "a layer of C₆H₁₁ from BuCCH, held by C–O bonds, in place of some of the face's H (BuCCH + H* → C₆H₁₁*)", "molecules_in_the_cell": 5, "molecules_per_nm2": 3.4, "height_Å": 4.6, "bonds_to_the_face": {"C–O": {"for_each_molecule": 1.0, "mean_Å": 1.38}}, "share_of_the_face_hidden_from_above": 0.9, "widest_opening_from_above_Å": 2.2, "widest_opening_with_one_missing_Å": 3.0, "face's_protons_left_in_the_cell": {"O–H": 1}, "energy_of_adding_the_first_eV": {"r²SCAN+rVV10": -1.94, "rev-vdW-DF2": -1.84, "optB88-vdW": -2.04, "HSE06-D3(BJ)": -2.02, "ωB97M-V": -1.85, "spread": "0.20 eV (10%)"}, "notes_on_the_results": {"doubts": ["By r²SCAN+rVV10 this form wouldn't be taken up in 100 s at 100 Pa and then stay for a second, between 100 and 300 °C, so the layer may not form."]}}}, "precursor_on_a_full_layer": {"Mo(110)": {"cell": "1.54 nm², with 223 atoms in the slab and its layer, 2×2 k-points and a cutoff of 510 eV", "doubts": ["Some of these results are doubtful; see the notes after them."], "not_searched": ["No attack on the inhibitor was searched, since none of the usual sorts suits it and this precursor."], "whole_molecule": {"held_by": "the charge that it has traded with the surface, with no bond or hydrogen bond, going by distances", "shortest_distances_Å": {"its Mo to an inhibitor's H": 3.18}, "height_of_its_Mo_above_the_undisturbed_layer's_highest_heavy_atom_Å": 2.8, "bader_charge_of_the_bound_molecule_e": -0.51, "binding_energy_eV": {"r²SCAN+rVV10": -1.12, "rev-vdW-DF2": -0.92, "optB88-vdW": -1.15, "spread": "0.23 eV (21%)"}, "vibrations": "estimated", "desorption": {"log10_prefactor_per_second_at_400_C": 16.8, "log10_rate_constant_per_second": {"r²SCAN+rVV10": [7.4, 9.5, 10.9], "rev-vdW-DF2": [9.4, 11.1, 12.1], "optB88-vdW": [7.1, 9.3, 10.7], "spread": [2.3, 1.8, 1.4]}}}, "notes_on_the_results": {"doubts": ["The bound precursor is partly or wholly an ion, with no bond to the face or the layer. Such ions repel, so this binding holds only for about one to a cell, and doesn't show that they would fill the sites. No hybrid checked that transfer of charge, which semilocal functionals tend to overstate."]}}, "SiO₂": "It wasn't calculated, since this layer isn't shown to stay at any of these temperatures, by any of the methods."}, "precursor_on_a_layer_with_one_molecule_missing": {"Mo(110)": {"cell": "1.54 nm², with 208 atoms in the slab and its layer, 2×2 k-points and a cutoff of 510 eV", "doubts": ["Some of these results are doubtful; see the notes after them."], "not_searched": ["No attack on the inhibitor was searched, since none of the usual sorts suits it and this precursor."], "whole_molecule": {"held_by": "the charge that it has traded with the surface, with no bond or hydrogen bond, going by distances", "shortest_distances_Å": {"its Cl to an inhibitor's H": 2.61}, "height_of_its_Mo_above_the_undisturbed_layer's_highest_heavy_atom_Å": 1.0, "bader_charge_of_the_bound_molecule_e": -0.67, "binding_energy_eV": {"r²SCAN+rVV10": -1.4, "rev-vdW-DF2": -1.06, "optB88-vdW": -1.35, "spread": "0.34 eV (24%)"}, "vibrations": "estimated", "desorption": {"log10_prefactor_per_second_at_400_C": 16.8, "log10_rate_constant_per_second": {"r²SCAN+rVV10": [4.7, 7.4, 9.1], "rev-vdW-DF2": [8.0, 10.0, 11.2], "optB88-vdW": [5.2, 7.8, 9.5], "spread": [3.3, 2.6, 2.1]}}}, "fastest_reaction_by_r²SCAN+rVV10_at_400_C": {"doubts": ["Some of these results are doubtful; see the notes after them."], "sort": "scission of its Mo–Cl bond", "reaction_energy_eV": {"r²SCAN+rVV10": -2.17, "rev-vdW-DF2": -1.9, "optB88-vdW": -1.77, "spread": "0.40 eV (18%)"}, "vibrations": "from the clean face and estimated", "log10_prefactor_per_second_at_400_C": 12.2, "notes_on_the_results": {"doubts": ["A constrained structure stands in for its transition state, so its rate is rough. By r²SCAN+rVV10 at 400 °C its product mostly falls back, so its rate rests on the assumed further step, and would be higher if that is quicker, as when its parts move apart on the metal or one of them desorbs.", "Its top is a structure with the whole precursor held where its way in between the inhibitors was hardest in the learned potential. That top, and so the barrier, are those of getting in between the inhibitors, and not of the change in bonds.", "The search moved inhibitors by up to 1.6 Å across the face, and the energies include that. No barrier to those moves was calculated, so the layer may block more than this shows.", "Other bonds changed too, or an inhibitor was pushed up, and the energies include that.", "At 250 °C its product mostly returns to that minimum, so that wait rests on the assumed further step, and would be shorter if that is quicker."]}}, "notes_on_the_results": {"doubts": ["The whole precursor binds more strongly once it has entered between the inhibitors, which is listed as a reaction.", "The bound precursor is partly or wholly an ion, with no bond to the face or the layer. Such ions repel, so this binding holds only for about one to a cell, and doesn't show that they would fill the sites. No hybrid checked that transfer of charge, which semilocal functionals tend to overstate."]}}, "SiO₂": "It wasn't calculated, since this layer isn't shown to stay at any of these temperatures, by any of the methods."}, "comparison": {"about": "These are calculated steps on ideal slabs, and no forecast of whether or where a film grows, even where the methods agree. A rule that we built on such steps called 22 of 50 published cases of selective deposition rightly (44%), where always saying “no selectivity” gets 25. What follows comes from the same states as the rates above. The precursor's uptake is how often an empty site gains it for at least a second. Where the bound molecule stays that long, every collision is assumed to count, less any that a calculated saddle before that state turns back. Otherwise it's the collisions times the chance of its likeliest reaction that leaves its central atom there. It has a range where a product can fall back or carry that atom off, or where the whole molecule, if it ignored its neighbours, would fill most sites but leaves within a second, as the further step that uses that state up takes a second or no time. Where r²SCAN+rVV10 has a by-product leave within that second, its calculated exit is the further step, and gives no range. By our own criterion the inhibitor stays where a lone molecule takes the layer's form within 100 s at 100 Pa, and then can't return to the gas within a second. A form that loses an H to a metal, or an acidic one to a bare metallic nitride's N or a metal's adsorbed O (whose hop to the metal is assumed), stays instead unless it's over 0.2 eV uphill in free energy, with that H adsorbed or gone as H₂ at 0.1 Pa, and always where we lack the H's energy. The layer is then taken to be complete, unless heat removes one of its molecules, or takes one over the top of a scission on a metal (other than a β hydrogen's), within a second, which may only thin it, and the precursor then has no rate. Nor has it where a form that wouldn't last crosses such a top, or loses one of two fragments other than H, sooner than it returns to the gas. Otherwise, where no form stays the surface is taken to be clean, though a few molecules may still break there, and where only another form does, whose layer wasn't calculated, the precursor has no rate. A layer is full by our own cut-off on what a further molecule gains, and a missing molecule's site is as it was before the inhibitor came. Further bonds, cross-links and reactions of a molecule's leftover ligands are left out, and only a few sorts of loss were searched. A form that has given off a by-product is assumed not to return, though on a hydroxylated oxide it might, by taking a neighbouring OH's proton.", "the_inhibitor's_fate": {"Mo(110)": {"note": "These leave out its decomposition, which has no calculated rate.", "r²SCAN+rVV10": ["stays unless it decomposes", "stays unless it decomposes", "stays unless it decomposes"], "rev-vdW-DF2": ["stays unless it decomposes", "stays unless it decomposes", "stays unless it decomposes"], "optB88-vdW": ["stays unless it decomposes", "stays unless it decomposes", "stays unless it decomposes"]}, "SiO₂": {"r²SCAN+rVV10": ["reacts too slowly to stay", "reacts too slowly to stay", "doesn't stay"], "rev-vdW-DF2": ["reacts too slowly to stay", "reacts too slowly to stay", "doesn't stay"], "optB88-vdW": ["reacts too slowly to stay", "reacts too slowly to stay", "doesn't stay"], "HSE06-D3(BJ)": ["reacts too slowly to stay", "reacts too slowly to stay", "reacts too slowly to stay"], "ωB97M-V": ["reacts too slowly to stay", "reacts too slowly to stay", "reacts too slowly to stay"]}}, "log10_of_the_precursor's_uptake_on_Mo(110)_over_that_on_SiO₂": {"without the inhibitor": {"r²SCAN+rVV10": [1.0, 1.8, 2.2], "rev-vdW-DF2": [2.0, 2.5, 2.8], "optB88-vdW": [0.0, 0.4, 1.0], "spread": [2.0, 2.1, 1.8]}}, "at_400_C": {"the inhibitor": "By r²SCAN+rVV10, on Mo(110) the inhibitor stays unless it decomposes, and on SiO₂ it reacts too slowly to stay. On Mo(110) no rate is given for the layer's loss by heat. On SiO₂ the inhibitor would react in about 10^4.1 s, so a longer dose or a slightly lower barrier would leave some of it. The film's own surface is like Mo(110), so in this model further doses of the inhibitor would fare on the film as they do there.", "without the inhibitor": "By r²SCAN+rVV10, on Mo(110) the precursor binds by 6.8 eV and stays, and is assumed to be taken up at every collision, which is an upper limit, as any barrier on its way in is left out. On SiO₂ the precursor is taken up by reacting (O–H* + MoCl₅ → O–MoCl₄* + HCl), at about 10^2 s⁻¹. On SiO₂ that reaction may have an easier way than the one that is given, so the rate may be too low. Its calculated uptake is at least tenfold faster on Mo(110) by r²SCAN+rVV10 and rev-vdW-DF2, but within tenfold on the two by optB88-vdW. It's over 1 s⁻¹ on both by all 3 methods."}}, "run_times": {"about": "Measured hours of all the calculations that this pair draws on, most of which other records share. A card is a GPU.", "programs": ["dft", "dft", "PET-MAD-S 1.6.0", "simple-dftd3 1.7"], "r²SCAN+rVV10": {"core_hours": 1710.32}, "rev-vdW-DF2": {"core_hours": 196.49}, "optB88-vdW": {"core_hours": 157.17}, "HSE06-D3(BJ)": {"core_hours": 16.06, "card_hours": 0.09}, "ωB97M-V": {"core_hours": 41.88, "card_hours": 0.06}, "searches, and other runs": {"core_hours": 458.74, "card_hours": 0.23}}}